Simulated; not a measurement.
{"formula": "Pd6AgAu2", "space_group": "C2/m", "property": "optical response and colour of a metal", "method": {"name": "r²SCAN", "program": "dft", "known_error": "In our tests on 21 metals, its reflectance near 633 nm missed the measured one by 4 percentage points in the median, but by 19 to 28 in copper, TiN and AuAl₂, and in an earlier test by 38 in VN."}, "notes": ["The spectrum is that of independent particles, without local fields or spin–orbit coupling. The free electrons' damping isn't calculated, but taken as 0.1 eV. The transitions between bands are smeared by 0.1 eV, and their lifetimes, which would smooth peaks and dips, are left out.", "A reflectance is a flat surface's at normal incidence, and the colour is that of its mirror reflection in daylight. They and ε are means over polarisations. The film is free-standing and has that mean ε, and the sunlight is AM1.5G. The sphere is far smaller than the wavelength, and a value for a range is a mean over photon energy.", "r²SCAN puts the filled d bands of Au too high, so any transitions from them begin too low, in a true metal by some tenths of an eV.", "The lowest plasmon is taken as the first energy at which ε₁ rises through zero with an ε₂ under 2, or under 5 if that zero is sharp."], "values": {"unscreened_plasma_energy_of_free_electrons_eV": 4.58, "least_unscreened_plasma_energy_over_polarisations_eV": 4.17, "polarisation_of_plasmon_and_onset": "in the direction in which the crystal conducts best", "lowest_plasmon_eV": null, "interband_onset_eV": null, "reflectance_percent": {"450 nm": 57, "550 nm": 63, "633 nm": 66, "650 nm": 66}, "permittivity_at_633_nm": {"ε1": -10, "ε2": 17}, "interband_ε2": {"0.5 eV": 106, "0.75 eV": 52, "1 eV": 37, "1.25 eV": 29, "1.5 eV": 23, "2 eV": 17, "3 eV": 10, "5 eV": 5.0}, "plasmonic_quality_−ε1/ε2_at_633_nm": 0.61, "colour_CIELAB": {"L*": 83, "a*": 0, "b*": 5, "C*": 5}, "sunlight_absorbed_by_an_opaque_piece_percent": 31, "daylight_through_a_10_nm_film_percent": 27, "width_of_hyperbolic_range_eV": 0.0, "absorption_of_a_small_sphere_in_water_um2_per_um3": {"400 to 700 nm": 19, "700 to 1350 nm": 4.1}, "mean_interband_ε2_from_800_to_2500_nm": 43}, "structure": {"cell": {"a": 8.948, "b": 3.924, "c": 8.487, "beta": 108.37}, "sites": [["Pd", "4i", 0.0016, 0, 0.664], ["Pd", "4i", 0.333, 0, 0.1126], ["Pd", "4i", 0.3346, 0, 0.4459], ["Ag", "2a", 0, 0, 0], ["Au", "4i", 0.3323, 0, 0.775]], "relaxed_in": "r²SCAN", "starting_structure": "a calculated one from the Alexandria database"}, "ground_state": {"method": "r²SCAN", "program": "dft", "energy_above_hull_meV_per_atom": 7, "magnetic_order": "none"}, "notes_on_the_results": {"notes": ["The free electrons' plasma energy is 4.58 eV (4.9 along b, 4.6 at 5° from c and 4.2 nearly perpendicular to the bc plane). The plasmon is given for light polarised in the direction in which the crystal conducts best. That polarisation's ε₁ first rises through zero at 7.04 eV, but with an ε₂ of 2.7 that is too damped to count as a plasmon. With such a loss a zero counts only if its width is under a fifth of its energy, and this one's width is more than that energy. That polarisation has no plasmon up to 24 eV.", "For light polarised in the direction in which the crystal conducts best, the ε₂ of the transitions between bands is already over 1 at 0.3 eV, the lowest energy that is looked at, so no onset is given.", "At 633 nm, depending on the polarisation, the reflectance runs from 64 to 68%, a contrast of 4 points.", "The absorption of a small sphere of it in water has no strong, clear peak between 0.5 and 5 eV, but rises to 95 μm² per μm³ by 5 eV. The sphere's plasmon needs ε₁ near −3.5 and a small ε₂.", "From 7.04 eV to 7.17 eV, ε₁ is negative for one polarisation and positive for another. But to count as hyperbolic it has to be larger in size than ε₂ in both, and no such range is 0.05 eV wide. Within that stretch it comes nearest at 7.11 eV, where ε is −0.05 + 2.6i at 32° from c and 0.05 + 2.6i along b."]}, "run_times": {"this_property": ["r²SCAN single point with independent-particle optics (9 atoms, 480 k-points, 240-point k-mesh for the optics, 157 bands, k·p interpolation between the k-points): 4.0 min on 4 vCPUs (AMD EPYC)."]}}